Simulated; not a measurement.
{"formula": "Nb5Au", "space_group": "Cmmm", "property": "relaxed structure and formation energy", "method": {"name": "r²SCAN", "program": "our DFT code", "known_error": "On alloys and other crystals with few anions or none in our tests, it missed measured formation enthalpies by 0.05 eV per atom and volumes by 1.5% on average. Its competing phases and elements may have used any of our builds. Put on one zero, their energies agreed within 0.13 meV per atom in nine of ten, but about one magnetic run in fifty ended in another state."}, "notes": ["A learned potential took the relaxation's first steps, and DFT finished it. No distortion of lower symmetry was looked for, except any that an order of spins or orbitals brings, so the crystal may be unstable against one.", "The values with spin–orbit coupling rest on a further run, with no atom moved. All the others leave it out. In our tests on six compounds, our DFT code and VASP differed by 0.01 eV per atom on average in the coupling's effect on the formation energy.", "The hull is built from a list of measured and predicted phases of these elements, in the same method. Most of those were relaxed by a learned potential and then loosely by DFT, which in a few left the potential's cell as it was.", "In our tests the cohesive energies of 22 transition metals missed by 0.4 eV per atom on average, and a compound carries its elements' errors in proportion.", "The states at the Fermi level are averaged over about 0.1 eV.", "A label such as Nb1 counts that element's sites, in the structure's order.", "The formation energy is relative to bcc Nb and fcc Au.", "Our list of phases has no other structure of this formula, so none was compared."], "structure": {"cell": {"a": 4.649, "b": 13.496, "c": 3.399}, "sites": [["Nb", "2a", 0, 0, 0], ["Nb", "4i", 0, 0.3281, 0], ["Nb", "4j", 0, 0.1623, 0.5], ["Au", "2c", 0.5, 0, 0.5]], "relaxed_in": "r²SCAN", "before_relaxation": {"source": "a calculated one from the Alexandria database", "space_group": "Cmmm", "cell": {"a": 4.679, "b": 13.627, "c": 3.4}, "sites": [["Nb", "2a", 0, 0, 0], ["Nb", "4i", 0, 0.3278, 0], ["Nb", "4j", 0, 0.1629, 0.5], ["Au", "2c", 0.5, 0, 0.5]]}}, "values": {"formation_energy_eV_per_atom": -0.073, "energy_above_hull_meV_per_atom": 27, "cohesive_energy_eV_per_atom": 6.0, "band_gap_eV": 0.0, "states_at_fermi_level_per_eV_per_atom": 0.83, "unenhanced_sommerfeld_coefficient_mJ_per_K2_per_mol_of_atoms": 1.96, "density_g_per_cm3": 10.3, "volume_Å3_per_atom": 17.77, "magnetic_order": "none", "formation_energy_with_spin_orbit_eV_per_atom": -0.091, "band_gap_with_spin_orbit_eV": 0.0, "states_at_fermi_level_with_spin_orbit_per_eV_per_atom": 0.83, "dimensions_of_bonding": 3, "is_polar": false, "nearest_neighbours_Å": {"Nb–Nb": 2.77, "Nb–Au": 2.88}, "neighbours": {"Nb1": "10 Nb (4 at 2.77, 4 at 3.28 and 2 at 3.40 Å) and 4 Au at 2.88 Å", "Nb2": "12 Nb at 2.81 to 3.40 Å and 2 Au at 2.88 Å", "Nb3": "12 Nb (8 at 2.77 to 2.88 and 4 at 3.32 to 3.40 Å) and 2 Au at 3.19 Å", "Au": "12 Nb (8 at 2.88 and 4 at 3.19 Å)"}, "shortest_distances_of_other_pairs_Å": {"Au–Au": 3.4}, "lowest_mixture_of_other_formulas": [{"formula": "Nb13Au3", "space_group": "Pmmm", "share_of_atoms": 0.667, "formation_energy_eV_per_atom": -0.11, "structure_is_by_analogy": true}, {"formula": "Nb7Au", "space_group": "P4/mmm", "share_of_atoms": 0.333, "formation_energy_eV_per_atom": -0.079, "structure_is_by_analogy": true}], "energy_above_that_mixture_meV_per_atom": 27}, "notes_on_the_results": {"notes": ["The relaxed crystal is itself among the listed phases, one from Alexandria.", "No lower state came from starting with parallel or opposed spins."]}, "run_times": {"relaxation_and_ground_state": ["The learned potential PET-MAD, first guess at the structure, which DFT may not use (6 atoms): 14 s on 4 vCPUs (AMD EPYC).", "Our DFT code, r²SCAN single point, 11 runs: from 5 s (6 atoms, 384 k-points, light settings) to 56 s (12 atoms, 192 k-points, spin-polarised, light settings) on 4 vCPUs, summing to 4.5 min.", "Our DFT code, r²SCAN single point (6 atoms, 320 k-points, spin-polarised, light settings): 3 s on one H100 GPU.", "Our DFT code, r²SCAN relaxation (6 atoms, 336 k-points, 7 steps): 25 s on 4 vCPUs (Intel Xeon Platinum 8375C).", "Our DFT code, r²SCAN single point with band energies (6 atoms, 384 k-points, bands at 358 k-points): 18 s on 4 vCPUs (Intel Xeon 6975P-C).", "Our DFT code, r²SCAN single point with density of states (6 atoms, 243 k-points, 1,944-point k-mesh for the density of states): 20 s on 4 vCPUs (Intel Xeon 6975P-C).", "Our DFT code, r²SCAN+SOC single point with density of states (6 atoms, 243 k-points, 1,944-point k-mesh for the density of states): 25 s on 16 vCPUs (AMD EPYC).", "Together these used 30 vCPU-minutes and 3 s of an H100."]}}